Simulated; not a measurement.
{"formula": "La3In2Ga", "space_group": "P-3m1", "property": "optical response and colour of a metal", "method": {"name": "r²SCAN", "program": "dft", "known_error": "In our tests on 21 metals, its reflectance near 633 nm missed the measured one by 4 percentage points in the median, but by 19 to 28 in copper, TiN and AuAl₂, and in an earlier test by 38 in VN."}, "notes": ["The spectrum is that of independent particles, without local fields or spin–orbit coupling. The free electrons' damping isn't calculated, but taken as 0.1 eV. The transitions between bands are smeared by 0.1 eV, and their lifetimes, which would smooth peaks and dips, are left out.", "A reflectance is a flat surface's at normal incidence, and the colour is that of its mirror reflection in daylight. They and ε are means over polarisations. The film is free-standing and has that mean ε, and the sunlight is AM1.5G. The sphere is far smaller than the wavelength, and a value for a range is a mean over photon energy. The dip is the lowest clear local minimum from 390 to 750 nm, and its place is only rough.", "r²SCAN misplaces the f levels of La, so the transitions from or to them are unreliable.", "The lowest plasmon is taken as the first energy at which ε₁ rises through zero with an ε₂ under 2, or under 5 if that zero is sharp. The strongest peak of energy loss can lie far higher. Over 8 eV ε₁ often grazes zero, so the plasmon can be many eV wide, and another zero could have counted. Its energy hasn't been tested against measurement."], "structure": {"cell": {"a": 5.505, "c": 6.77}, "sites": [["La", "1a", 0, 0, 0], ["La", "2d", "1/3", "2/3", 0.3498], ["In", "2d", "1/3", "2/3", 0.8454], ["Ga", "1b", 0, 0, 0.5]], "relaxed_in": "r²SCAN", "starting_structure": "a calculated one from the Alexandria database"}, "values": {"unscreened_plasma_energy_of_free_electrons_eV": 3.27, "polarisation_of_plasmon_and_onset": "none, as they are those of the mean ε", "lowest_plasmon_eV": 11.82, "interband_onset_eV": null, "reflectance_percent": {"450 nm": 58, "550 nm": 63, "633 nm": 58, "650 nm": 58}, "permittivity_at_633_nm": {"ε1": -2.3, "ε2": 23}, "dip_in_reflectance": {"wavelength_nm": 650, "reflectance_percent": 58}, "interband_ε2": {"0.5 eV": 11, "0.75 eV": 33, "1 eV": 53, "1.25 eV": 46, "1.5 eV": 37, "2 eV": 24, "3 eV": 9.9, "5 eV": 6.0}, "plasmonic_quality_−ε1/ε2_at_633_nm": 0.1, "colour_CIELAB": {"L*": 83, "a*": -4, "b*": 3, "C*": 5}, "sunlight_absorbed_by_an_opaque_piece_percent": 38, "daylight_through_a_10_nm_film_percent": 20, "width_of_hyperbolic_range_eV": 0.0, "absorption_of_a_small_sphere_in_water_um2_per_um3": {"400 to 700 nm": 18, "700 to 1350 nm": 3.7}, "mean_interband_ε2_from_800_to_2500_nm": 39}, "ground_state": {"method": "r²SCAN", "program": "dft", "energy_above_hull_meV_per_atom": 52, "magnetic_order": "none"}, "notes_on_the_results": {"notes": ["The free electrons' plasma energy is 3.27 eV (3.2 across c and 3.3 along c). The mean ε₁ first rises through zero at 0.45 eV, but with an ε₂ of 19 that is too damped to count as a plasmon. The lowest zero that is sharp, or has little loss, is the plasmon at 11.82 eV.", "Up to 8 eV, the mean ε₂ of the transitions between bands has local peaks of 53 at 1.1 eV, 6.9 at 4.8 eV and 7.4 at 5.7 eV. It is already over 1 at 0.3 eV, the lowest energy that is looked at, so no onset is given. A clear window, in which it stays under 1 just above the plasmon, is looked for only where the plasmon lies under 5 eV.", "Between 0.5 and 5 eV, a small sphere of it in water absorbs with its most prominent peak at 4.16 eV, where its cross-section for each volume is 91 μm² per μm³ and ε is −2.8 + 4.8i. The sphere's plasmon needs ε₁ near −3.5 and a small ε₂."]}, "run_times": {"this_property": ["r²SCAN single point with independent-particle optics (6 atoms, 448 k-points, 122 bands, k·p interpolation between the k-points): 71 s on 4 vCPUs (AMD EPYC)."]}}